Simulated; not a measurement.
{"title": "H₂O breaking the Si–N back bond of (*N)₃Si(OH), with a second H₂O as the proton's relay, on amorphous Si₃N₄ with 4.3 NH₂ and 4.3 NH per nm², at site 3", "sort": "cleavage of a back bond", "process": "chemical etching, by neutral molecules or atoms in a vacuum, with no ions, light or solvent", "equation": "(*N)₃Si(OH) + H₂O(g) + H₂O(g) → (*N)₂Si(OH)₂ + *NH + H₂O(g)", "notation": "A star marks an atom that is bound to the rest of the solid, a dot a dangling bond, and (g) one molecule or atom in the gas.", "surface": "amorphous Si₃N₄ with 4.3 NH₂ and 4.3 NH per nm². On the reacting Si atom, OH took the place of NH₂. The values are those of this slab's site 3 alone, and a glass's other sites can differ widely, even with the same formula.", "molecules": ["H₂O, water"], "series": [{"series": "A molecule breaks one of a surface atom's bonds (the etchant: H₂O; the surface: amorphous Si₃N₄ with 4.3 NH₂ and 4.3 NH per nm²; the site: 3; the bond: to *N (a back bond); the atom's end groups: (OH); the atom's bonds to the solid: 3)", "what_changes": "the proton's relay", "here": "H₂O"}, {"series": "A molecule breaks one of a surface atom's bonds (the etchant: H₂O; the proton's relay: H₂O; the atom's end groups: (OH); the atom's bonds to the solid: 3; the kind of bond: one to the solid)", "what_changes": "the surface and its site, and where an atom has unlike bonds the one that breaks", "here": "amorphous Si₃N₄ with 4.3 NH₂ and 4.3 NH per nm²; site 3; (*N)₃Si(OH); bond to *N (a back bond)"}, {"series": "A molecule breaks one of a surface atom's bonds (the etchant: H₂O; the proton's relay: H₂O; the surface: amorphous Si₃N₄ with 4.3 NH₂ and 4.3 NH per nm²; the site: 3; the atom's end groups at first: (OH); the kind of bond: one to the solid; the earlier steps' gas: H₂O)", "what_changes": "the number of earlier steps on that atom", "here": "0, (*N)₃Si(OH), bond to *N (a back bond)"}], "method": {"slab": "The slab was cut from a glass that learned NEP potentials quenched from the melt, and that r²SCAN+rVV10 relaxed to zero stress. Its lower part is held, and the cut bonds there are capped with H. The learned PET-MAD-S 1.6 annealed both the glass and the slab's top, and r²SCAN+rVV10 then chose among several forms. For this record DFT relaxed all but the 39 held atoms of the slab's 104 (Si₃₁N₄₅H₂₇O), in a periodic cell of 10.73 by 10.87 Å at 87° (1.16 nm²) that is 25 Å high. The cell's sides and the held atoms' places were set beforehand, with our DFT code, another plane-wave PAW code.", "dft": "Plane-wave PAW DFT in VASP 6.6.1, with a cutoff of 500 eV, the Γ point alone, Gaussian smearing of 0.01 eV and a dipole correction. Each gas is one molecule in a box, at the same cutoff. The PAW datasets are VASP's H_GW, N_GW_new, O_GW_new and Si, whose projectors are applied in real space on slabs. Structures were converged on r²SCAN+rVV10's own forces, to 0.03 eV/Å unless a doubt says otherwise, by our optimiser, in which a learned potential only chooses the next point. Each energy is then a single point from a fresh start, with its total moment held at a whole number. Where a closed shell on a slab had orbitals that polarise easily, or a narrow gap, a start with opposed moments was tried too, and a triplet if that won, if the gap was narrow or, in r²SCAN+rVV10, if one atom had filled and empty levels close together. A molecule with a small gap was tried at other total moments. Other methods began from r²SCAN+rVV10's moments, and on a slab kept an open shell's total. The lowest state is given, and that search can miss a lower one. The values in HSE06-D3(BJ), rev-vdW-DF2 and RPBE are such single points on r²SCAN+rVV10's structures, and not those methods' own minima or saddles. RPBE has no dispersion term, so can put a state that dispersion binds, as it does a large adsorbed molecule, far too high. Short launches in RPBE start each run, seed its spins, and print the charges of r²SCAN+rVV10's orbitals, which they then hold still. Their energies and forces, of which VASP can warn, aren't used. HSE06's exact exchange is on VASP's coarser grid (PRECFOCK = Fast), which by an estimate puts about 1% of such cases off by 0.02 to 0.05 eV, or over 10% of a small value.", "search": "Paths were searched with the potential PET-MAD (PET-MAD-S 1.6, learned from r²SCAN without spin), with D3(BJ) added. From 3 choices of reacting atoms it relaxed 179 poses with the bonds half made, tried to climb from 36 of them to saddles, and drove the bonds from 42 other starts, and found 5 paths, repeats included. 5 of the lowest paths were then tried in DFT. The record gives one that runs downhill from the gas if there is one, and otherwise the lowest, preferring those without side reactions. Each saddle has a negative curvature in DFT, and was followed down on both sides. A lower path, or another reaction altogether, may exist. Any barrier between the gas and the path's start wasn't searched for in DFT. Beside those counts, a second search from 39 new starts, with another learned potential, offered DFT two further paths. The lowest product was also sought by a second search, from new starts. Adsorbed forms were then sought again, by 236 relaxations on PET-MAD, this time also keeping those in which a proton passes to a base. DFT relaxed none of the new forms.", "zero_point_terms": "They are harmonic, from the vibrations of 14 atoms at and around the reacting bonds, with all the others held. DFT's are from central differences of 0.03 Å, which soften the turning of an X–H, so that a free H₂'s or HF's reads up to about 200i cm⁻¹. "}, "known_errors": ["Where 17 saddles from the same search were set against experiments, mostly for small molecules on silicon and metals, r²SCAN+rVV10's energy from the gas was off by 0.38 eV on average (70% of their mean size), and too low in 16. Against seven measured activation energies of eliminations from silanes, halodisilanes and germanes in the gas, r²SCAN+rVV10 with zero-point terms was off by 0.18 eV on average (8%), and missed our mark on the changes between like reactions (0.28 eV off, or about 100% of their mean size). On those molecules ωB97M-V (7%) and CCSD(T) (5%) met our marks. The highest step of one atom's removal didn't predict the measured activation energies of eight whole etches of Si and SiO₂, and missed our mark. Three of those, all by halogens or their atoms, had a stage for which no path to a stable product was found, and the other five were off by 0.8 eV on average (about 80%). These checks, and any counts of repeated searches, are from calculations in our DFT code, another code. The quickest 26 of 28 steps that were searched afresh in both codes had the same sort of outcome, though in one a search found only a part of the path. Their r²SCAN+rVV10 barriers and other energies differed by a mean 0.018 eV (under 2%), and by at most 0.05 eV but for two reaction energies (0.13 and 0.28 eV), whose searches probably found different products. The other 2 weren't compared.", "In a random 44 steps with a whole barrier, a harder search from another seed moved that by a mean 0.04 eV (3%), and lowered no highest saddle by over 0.05 eV, but in two it found only a barrier 0.3 or 0.5 eV (5 or 48%) higher. Of eight with a partial or stray path, it lowered one by 1.05 eV (75% of those barriers' mean). Of 11 with no barrier, it gave a saddle in one. ", "Energies are electronic ones, extrapolated to no smearing, with no zero-point, thermal or entropy terms and no spin–orbit coupling. They hold for this slab and coverage, and the slab's size wasn't varied for this case.", "A lower adsorbed form may still lie nearby. "], "doubts": ["This is one patch of 1.2 nm² of one glass, whose sites differ from each other and from other patches'. Its top has tetrahedra that share an edge, which may be unusually reactive.", "Some of these results are doubtful; see the notes after them."], "reacting_bonds": {"mechanism_searched": "The reacting Si atom gains OH, and the N atom from which it parts gains H. The proton goes by way of a second H₂O, which takes it and gives up one of its own.", "site_and_mechanism": "by a relay", "bonds_to_form": ["Si63–O105", "O108–H106", "N53–H109"], "bonds_to_break": ["O105–H106", "O108–H109", "Si63–N53"]}, "outcome": "One saddle was found on the path.", "values": [{"quantity": "barrier"}, {"quantity": "saddle's energy from the gas"}, {"quantity": "reverse barrier"}, {"quantity": "adsorption energy", "definition": "The energy of the adsorbed complex less that of the reactants apart. It's negative where the gas binds, before it reacts. Only places near the reacting sites were searched.", "eV": {"r²SCAN+rVV10": -1.3, "HSE06-D3(BJ)": -1.21, "rev-vdW-DF2": -1.18, "RPBE": -0.35}, "agreement": "The slab's 3 methods with dispersion agree on the sign, and span 0.12 eV, or 9% of r²SCAN+rVV10's value. RPBE, without dispersion, has the same sign as r²SCAN+rVV10.", "zero_point_term_to_add_eV": {"r²SCAN+rVV10": 0.2}}, {"quantity": "reaction energy", "definition": "The energy of the products apart less that of the reactants apart. It's negative where the step releases energy. The surface after was relaxed from this path's end, and may not be in its lowest form.", "eV": {"r²SCAN+rVV10": -0.72, "HSE06-D3(BJ)": -0.59, "rev-vdW-DF2": -0.56, "RPBE": 0.02}, "agreement": "The slab's 3 methods with dispersion agree on the sign, and span 0.16 eV, or 22% of r²SCAN+rVV10's value.", "zero_point_term_to_add_eV": {"r²SCAN+rVV10": 0.12}}, {"quantity": "reaction energy to the lowest product found", "definition": "The same equation's energy, to the lowest product of a separate search over sites and conformers, which a learned potential proposed and DFT relaxed. No path to that product was calculated. This case's series take this value. Its route or site: by a relay. In it N53 is bonded to H109, Si47 and Si61; Si63 is bonded to O105, O103, N66 and N45; O105 is bonded to H107 and Si63; H109 is bonded to N53.", "eV": {"r²SCAN+rVV10": -0.81, "HSE06-D3(BJ)": -0.68, "rev-vdW-DF2": -0.64, "RPBE": -0.08}, "agreement": "The slab's 3 methods with dispersion agree on the sign, and span 0.17 eV, or 21% of r²SCAN+rVV10's value. RPBE, without dispersion, has the same sign as r²SCAN+rVV10."}, {"quantity": "reaction energy before anything leaves", "definition": "The energy of the path's end less that of the reactants apart.", "eV": {"r²SCAN+rVV10": -1.22, "HSE06-D3(BJ)": -1.05, "rev-vdW-DF2": -1.01, "RPBE": -0.08}, "agreement": "The slab's 3 methods with dispersion agree on the sign, and span 0.21 eV, or 17% of r²SCAN+rVV10's value. RPBE, without dispersion, has the same sign as r²SCAN+rVV10.", "zero_point_term_to_add_eV": {"r²SCAN+rVV10": 0.2}}, {"quantity": "desorption energy of what leaves", "definition": "The energy of the products apart less that of the path's end. It includes the surface's relaxation afterwards, and no barrier to it was searched for.", "eV": {"r²SCAN+rVV10": 0.5, "HSE06-D3(BJ)": 0.46, "rev-vdW-DF2": 0.45, "RPBE": 0.1}, "agreement": "The slab's 3 methods with dispersion agree on the sign, and span 0.05 eV, or 10% of r²SCAN+rVV10's value. RPBE, without dispersion, has the same sign as r²SCAN+rVV10.", "zero_point_term_to_add_eV": {"r²SCAN+rVV10": -0.08}}], "states": {"about": "All of these are r²SCAN+rVV10's, unless a key names another method. An atom's number is its place in the cell, and a bonded neighbour is any atom within about 1.3 times the sum of the covalent radii, which at a saddle can be a mere contact. Energies count from the surface before the step, with any arriving gas far away. An imaginary wavenumber is from DFT's curvature along a direction that the optimiser's model gave, so its size is roughly a lower limit. Stiff vibrations are the harmonic ones above 1300 cm⁻¹, of the atoms around the reacting bonds alone. A slab's gap and edges are those of the whole thin slab at its k-points, surface states and underside included, so they aren't the material's own. Where a molecule has no bound empty level, its LUMO is a state of its box. The dipole is the whole cell's, and is positive where its positive end is on top. Bader's charges are from VASP's smooth valence density, in basins that critic2 found, and in tests lay up to 0.23 e from those of our DFT code (about 6% of Si's, and 10% of H's). ", "in_order": [{"state": "the surface before the step", "is": "a minimum", "lengths_Å": {"Si63–N53": 1.75}, "stiff_vibrations_per_cm": [3768], "bonded_neighbours_Å": {"N53": "Si47 1.74, Si63 1.75, Si61 1.79", "Si63": "O103 1.65, N66 1.74, N53 1.75, N45 1.77"}, "bader_charges_e": {"N53": -2.3, "Si63": 3.11}, "gap_eV": {"r²SCAN+rVV10": 3.82, "HSE06-D3(BJ)": 4.46}, "band_edges_from_the_vacuum_eV": {"r²SCAN+rVV10": {"highest_filled": -4.68, "lowest_empty": -0.86}, "HSE06-D3(BJ)": {"highest_filled": -5.33, "lowest_empty": -0.87}}, "dipole_e_Å": 0.37}, {"state": "the first arriving gas", "is": "a molecule of H₂O", "lengths_Å": {"O105–H106": 0.96}, "stiff_vibrations_per_cm": [1629, 3778, 3882], "bonded_neighbours_Å": {"O105": "H106 0.96, H107 0.96", "H106": "O105 0.96"}, "bader_charges_e": {"O105": -1.25, "H106": 0.62}, "homo_lumo_gap_eV": {"r²SCAN+rVV10": 7.19, "HSE06-D3(BJ)": 7.95}}, {"state": "the second arriving gas", "is": "a molecule of H₂O", "lengths_Å": {"O108–H109": 0.96}, "stiff_vibrations_per_cm": [1629, 3778, 3882], "bonded_neighbours_Å": {"O108": "H109 0.96, H110 0.96", "H109": "O108 0.96"}, "bader_charges_e": {"O108": -1.25, "H109": 0.62}, "homo_lumo_gap_eV": {"r²SCAN+rVV10": 7.19, "HSE06-D3(BJ)": 7.95}}, {"state": "the adsorbed complex", "is": "a minimum off the path, the lowest that was found with the gas whole, which may lie at another site", "energy_eV": -1.3, "lengths_Å": {"O108–H106": 3.83, "O105–H106": 0.97, "O108–H109": 0.97, "H107–N66": 1.91, "O105–H104": 1.97}, "stiff_vibrations_per_cm": [1629, 1664, 3330, 3613, 3620, 3691, 3717], "bonded_neighbours_Å": {"N66": "Si51 1.76, Si63 1.76, Si71 1.77", "H104": "O103 0.97", "O105": "H106 0.97, H107 0.99", "H106": "O105 0.97", "H107": "O105 0.99", "O108": "H109 0.97, H110 0.97", "H109": "O108 0.97"}, "bader_charges_e": {"N66": -2.3, "H104": 0.66, "O105": -1.29, "H106": 0.63, "H107": 0.64, "O108": -1.32, "H109": 0.66, "sum over the atoms from the gas": -0.05}, "gap_eV": {"r²SCAN+rVV10": 3.92, "HSE06-D3(BJ)": 4.65}, "dipole_e_Å": 0.21}, {"state": "the path's start", "is": "a minimum", "energy_eV": -0.93, "lengths_Å": {"Si63–O105": 4.0, "O108–H106": 2.04, "N53–H109": 3.79, "O105–H106": 0.97, "O108–H109": 0.97, "Si63–N53": 1.74}}, {"state": "the saddle", "is": "a saddle", "energy_eV": 1.54, "lengths_Å": {"Si63–O105": 1.93, "O108–H106": 1.52, "N53–H109": 1.24, "O105–H106": 1.02, "O108–H109": 1.34, "Si63–N53": 1.9}, "angles_deg": {"H106–O105–Si63": 109, "N53–Si63–O105": 89, "O105–H106–O108": 153, "H109–O108–H106": 77, "O108–H109–N53": 176, "Si63–N53–H109": 92}, "imaginary_wavenumber_per_cm": 913, "stiff_vibrations_per_cm": [1559, 1620, 1666, 2744, 2839, 3589, 3806], "bonded_neighbours_Å": {"N53": "H109 1.24, Si47 1.80, Si63 1.90, Si61 1.94", "Si63": "O103 1.67, O105 1.93, N66 1.78, N53 1.90, N45 1.96", "O105": "H107 1.01, H106 1.02, Si63 1.93", "H106": "O105 1.02", "O108": "H110 0.96", "H109": "N53 1.24"}, "bader_charges_e": {"N53": -2.11, "Si63": 3.09, "O105": -1.44, "H106": 0.68, "O108": -1.29, "H109": 0.52}, "gap_eV": {"r²SCAN+rVV10": 3.55, "HSE06-D3(BJ)": 4.43}, "dipole_e_Å": 0.12}, {"state": "the path's end", "is": "a minimum", "energy_eV": -1.22, "lengths_Å": {"Si63–O105": 1.65, "O108–H106": 0.98, "N53–H109": 1.02, "O105–H106": 1.87, "O108–H109": 5.34, "Si63–N53": 3.07}, "stiff_vibrations_per_cm": [1641, 3231, 3489, 3536, 3760, 3828], "bonded_neighbours_Å": {"N53": "H109 1.02, Si47 1.73, Si61 1.73", "Si63": "O105 1.65, O103 1.66, N66 1.74, N45 1.77", "O105": "H107 0.99, Si63 1.65", "H106": "O108 0.98", "O108": "H110 0.96, H106 0.98", "H109": "N53 1.02"}, "bader_charges_e": {"N53": -1.97, "Si63": 3.14, "O105": -1.51, "H106": 0.66, "O108": -1.28, "H109": 0.44}, "gap_eV": {"r²SCAN+rVV10": 3.9, "HSE06-D3(BJ)": 4.52}, "dipole_e_Å": 0.34}, {"state": "the surface after the step", "is": "a minimum", "lengths_Å": {"Si63–O105": 1.64, "N53–H109": 1.02, "Si63–N53": 3.08}, "stiff_vibrations_per_cm": [3491, 3538, 3780], "bonded_neighbours_Å": {"N53": "H109 1.02, Si47 1.72, Si61 1.73", "Si63": "O105 1.64, O103 1.67, N66 1.74, N45 1.77", "O105": "H107 0.98, Si63 1.64", "H109": "N53 1.02"}, "bader_charges_e": {"N53": -1.97, "Si63": 3.14, "O105": -1.46, "H109": 0.44}, "gap_eV": {"r²SCAN+rVV10": 3.87, "HSE06-D3(BJ)": 4.51}, "band_edges_from_the_vacuum_eV": {"r²SCAN+rVV10": {"highest_filled": -4.75, "lowest_empty": -0.88}, "HSE06-D3(BJ)": {"highest_filled": -5.4, "lowest_empty": -0.89}}, "dipole_e_Å": 0.32}, {"state": "the leaving gas", "is": "a molecule of H₂O", "lengths_Å": {"O108–H106": 0.96}, "stiff_vibrations_per_cm": [1635, 3783, 3886], "bonded_neighbours_Å": {"H106": "O108 0.96", "O108": "H110 0.96, H106 0.96"}, "bader_charges_e": {"H106": 0.62, "O108": -1.24}, "homo_lumo_gap_eV": {"r²SCAN+rVV10": 7.2, "HSE06-D3(BJ)": 7.96}}]}, "structures": {"about": "Positions in Å of the reacting groups and the atoms that hold them, with the vacuum along +z. The minima and saddles are r²SCAN+rVV10's. The slab is periodic in its plane, so two bonded atoms may be printed a cell apart.", "the path's start": "N45 13.03 5.34 11.27; Si47 10.03 5.76 11.46; N53 10.50 4.13 11.86; Si61 9.43 2.76 12.30; Si63 12.17 4.24 12.34; N66 12.92 2.70 12.56; O103 12.18 5.02 13.83; O105 10.67 4.42 16.05; H106 10.26 5.28 16.23; H107 11.35 4.63 15.38; O108 9.59 7.04 15.45; H109 9.62 6.63 14.57; H110 10.07 7.88 15.35", "the saddle": "N45 12.97 5.32 11.27; Si47 10.03 5.81 11.48; N53 10.52 4.34 12.40; Si61 9.41 2.75 12.42; Si63 12.36 4.37 12.88; N66 13.00 2.73 12.72; O103 13.00 5.62 13.80; O105 11.87 3.88 14.68; H106 11.09 4.45 14.98; H107 11.74 2.91 14.96; O108 9.84 5.27 14.72; H109 10.17 4.83 13.50; H110 10.10 6.19 14.83"}, "notes_on_the_results": {"doubts": ["Another proposed path, which might be lower, came to nothing in DFT. It reacted in another way first."]}, "run_times": ["relaxations with the learned potential PET-MAD and D3(BJ) (104 atoms): 175 s on 8 vCPUs (AMD EPYC).", "r²SCAN+rVV10 relaxation in VASP, with the learned potential PET-MAD choosing the steps, 2 runs (104 atoms): 338 to 339 s each on 16 vCPUs (AMD EPYC).", "r²SCAN+rVV10 single point in VASP, after a rough start in RPBE, 18 runs (104 to 110 atoms): 156 to 305 s each on 32 vCPUs (AMD EPYC, Intel Xeon).", "search for the lowest product with the learned potential PET-MAD and D3(BJ), 2 runs (107 to 110 atoms): 551 to 845 s each on 16 vCPUs (AMD EPYC).", "search for the step's paths with the learned potential PET-MAD and D3(BJ) (110 atoms): 16,119 s on 16 vCPUs (AMD EPYC).", "starts for a second search with the learned potential PET-MAD and D3(BJ) (110 atoms): 418 s on 8 vCPUs (AMD EPYC).", "searches for saddles and their ends with a learned potential, and not DFT (110 atoms): 164 s on one shared H100.", "single points on a second search's paths with the learned potential PET-MAD and D3(BJ) (110 atoms): 498 s on 4 vCPUs (AMD EPYC).", "r²SCAN+rVV10 relaxation in VASP, with the learned potential PET-MAD choosing the steps, 13 runs (104 to 110 atoms): 152 to 550 s each on 32 vCPUs (AMD EPYC, Intel Xeon).", "r²SCAN+rVV10 relaxation of a molecule in VASP, with the learned potential PET-MAD choosing the steps, 2 runs (3 atoms): 79 to 98 s each on 8 vCPUs (AMD EPYC).", "r²SCAN+rVV10 single point of a molecule in VASP, after a rough start in RPBE, 2 runs (3 atoms): 91 to 105 s each on 8 vCPUs (AMD EPYC).", "r²SCAN+rVV10 search for saddles and their ends in VASP, with the learned potential PET-MAD choosing the steps (110 atoms): 34,108 s on 32 vCPUs (AMD EPYC).", "first guesses at the step's saddles with the learned potential PET-MAD and D3(BJ) (107 atoms): 453 s on 16 vCPUs (AMD EPYC).", "relaxations with a learned potential, and not DFT (107 atoms): 90 s on one shared H100.", "checks of the proposed structures with the learned potential PET-MAD and D3(BJ) (107 atoms): 28 s on 8 vCPUs (Intel Xeon).", "rev-vdW-DF2 single point in VASP, after a rough start in RPBE, 6 runs (104 to 110 atoms): 93 to 148 s each on 16 vCPUs (AMD EPYC, Intel Xeon).", "RPBE single point in VASP, after a rough start in RPBE, 6 runs (104 to 110 atoms): 86 to 152 s each on 16 vCPUs (AMD EPYC).", "HSE06-D3(BJ) single point in VASP, after a rough start in RPBE, 6 runs (104 to 110 atoms): 170 to 705 s each on 32 vCPUs (AMD EPYC, Intel Xeon).", "rev-vdW-DF2 single point of a molecule in VASP, after a rough start in RPBE, 2 runs (3 atoms): 36 to 38 s each on 8 vCPUs (Intel Xeon).", "RPBE single point of a molecule in VASP, after a rough start in RPBE, 2 runs (3 atoms): 19 s each on 8 vCPUs (Intel Xeon).", "HSE06-D3(BJ) single point of a molecule in VASP, after a rough start in RPBE, 2 runs (3 atoms): 25 to 26 s each on 8 vCPUs (Intel Xeon).", "r²SCAN+rVV10 force constants by finite differences in VASP, 5 runs (104 to 110 atoms): 2,214 to 4,794 s each on 32 vCPUs (AMD EPYC, Intel Xeon).", "r²SCAN+rVV10 force constants by finite differences in VASP, 2 runs (3 atoms): 386 to 425 s each on 8 vCPUs (Intel Xeon).", "search for adsorbed complexes with the learned potential PET-MAD and D3(BJ), 2 runs (110 atoms): 687 to 1,023 s each on 16 vCPUs (AMD EPYC, Intel Xeon)."]}